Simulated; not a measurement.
{"formula": "RaAlSi5O2N7", "space_group": "P1", "property": "electric field gradients and quadrupole couplings", "method": {"name": "r²SCAN", "program": "dft", "known_error": "In our tests on 74 crystals, 83 quadrupole couplings of various elements lay typically 10% from the measured ones, and within 25% four times in five, though small ones can be far off."}, "notes": ["The gradients are for atoms at rest. Vzz is the tensor's principal value of largest size. A coupling is the size of eQVzz/h, for the isotope's tabulated quadrupole moment Q (Stone, IAEA, INDC(NDS)-0833, 2021). A site's number counts its element's sites in the structure's order.", "We haven't compared a gradient at Ra with measurement, so the known error doesn't cover it.", "The values leave out spin–orbit coupling.", "The remaining notes are on the crystal's structure and ground state.", "Nearly all the compounds of Ra from which the hull is built are copies of like elements' compounds, so a missing competing phase is likelier than usual.", "The gap in r²SCAN is typically 20 to 30% too narrow, by our tests."], "caution": "Some of these results are doubtful; see the notes after them.", "values": {"sites": {"Ra": {"Vzz_1e21_V_per_m2": -11.7, "asymmetry": 0.17}, "Al": {"Vzz_1e21_V_per_m2": 0.51, "asymmetry": 0.94, "Vzz_axis": "at 40° to its shortest bond (to O)", "isotope": "27Al", "quadrupole_coupling_size_MHz": 1.81, "highest_NQR_line_MHz": 0.483}, "Si1": {"Vzz_1e21_V_per_m2": 2.55, "asymmetry": 0.69}, "Si2": {"Vzz_1e21_V_per_m2": 0.53, "asymmetry": 0.58}, "Si3": {"Vzz_1e21_V_per_m2": -3.45, "asymmetry": 0.9}, "Si4": {"Vzz_1e21_V_per_m2": -3.85, "asymmetry": 0.38}, "Si5": {"Vzz_1e21_V_per_m2": 2.25, "asymmetry": 0.92}, "O1": {"Vzz_1e21_V_per_m2": 5.82, "asymmetry": 0.14, "isotope": "17O", "quadrupole_coupling_size_MHz": 3.6, "highest_NQR_line_MHz": 1.08}, "O2": {"Vzz_1e21_V_per_m2": 7.96, "asymmetry": 0.47, "isotope": "17O", "quadrupole_coupling_size_MHz": 4.93, "highest_NQR_line_MHz": 1.42}, "N1": {"Vzz_1e21_V_per_m2": -3.73, "asymmetry": 0.16, "isotope": "14N", "quadrupole_coupling_size_MHz": 1.84, "highest_NQR_line_MHz": 1.46}, "N2": {"Vzz_1e21_V_per_m2": -2.45, "asymmetry": 0.87, "isotope": "14N", "quadrupole_coupling_size_MHz": 1.21, "highest_NQR_line_MHz": 1.17}, "N3": {"Vzz_1e21_V_per_m2": -3.79, "asymmetry": 0.21, "isotope": "14N", "quadrupole_coupling_size_MHz": 1.88, "highest_NQR_line_MHz": 1.5}, "N4": {"Vzz_1e21_V_per_m2": 2.31, "asymmetry": 0.57, "isotope": "14N", "quadrupole_coupling_size_MHz": 1.14, "highest_NQR_line_MHz": 1.02}, "N5": {"Vzz_1e21_V_per_m2": -2.43, "asymmetry": 0.75, "isotope": "14N", "quadrupole_coupling_size_MHz": 1.2, "highest_NQR_line_MHz": 1.12}, "N6": {"Vzz_1e21_V_per_m2": -2.38, "asymmetry": 0.78, "isotope": "14N", "quadrupole_coupling_size_MHz": 1.17, "highest_NQR_line_MHz": 1.11}, "N7": {"Vzz_1e21_V_per_m2": -3.83, "asymmetry": 0.38, "isotope": "14N", "quadrupole_coupling_size_MHz": 1.9, "highest_NQR_line_MHz": 1.6}}}, "structure": {"cell": {"a": 4.906, "b": 6.788, "c": 6.842, "alpha": 74.27, "beta": 69.6, "gamma": 69.08}, "sites": [["Ra", "1a", 0, 0, 0], ["Al", "1a", 0.6393, 0.5159, 0.153], ["Si", "1a", 0.1379, 0.3196, 0.3404], ["Si", "1a", 0.3053, 0.8423, 0.4824], ["Si", "1a", 0.3211, 0.4484, 0.8602], ["Si", "1a", 0.6323, 0.1279, 0.5418], ["Si", "1a", 0.8088, 0.6413, 0.6639], ["O", "1a", 0.4378, 0.7595, 0.2537], ["O", "1a", 0.8899, 0.485, 0.4967], ["N", "1a", 0.0321, 0.085, 0.4559], ["N", "1a", 0.056, 0.4328, 0.1046], ["N", "1a", 0.1322, 0.6682, 0.6884], ["N", "1a", 0.457, 0.2097, 0.7773], ["N", "1a", 0.5028, 0.2871, 0.3276], ["N", "1a", 0.5885, 0.5396, 0.8933], ["N", "1a", 0.5891, 0.8788, 0.5536]], "relaxed_in": "r²SCAN", "starting_structure": "a guess, made by putting other elements into another crystal's structure, with its cell estimated from like compounds, by learned potentials and a fit to DFT's volumes"}, "ground_state": {"method": "r²SCAN", "program": "dft", "energy_above_hull_meV_per_atom": 0, "magnetic_order": "none"}, "notes_on_the_results": {"notes": ["By Löwdin's projections, Al's p orbital along the axis of Vzz holds 0.44 electrons, and the two across it 0.43 each on average. These counts move charge from anions to cations, so they compare only between sites with like neighbours, and to about 0.03 electron. In our tests an imbalance of under 0.2 electron followed the gradient poorly.", "Where the asymmetry is near 1, Vzz's sign and axis say little."]}, "run_times": {"this_property": ["r²SCAN single point with electric field gradients (16 atoms, 240 k-points): 24 s on 16 vCPUs (Intel Xeon).", "r²SCAN single point (16 atoms, 240 k-points): 41 s on 16 vCPUs (Intel Xeon).", "Together these used 17 vCPU-minutes."]}}